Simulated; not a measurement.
{"material": "amorphous SiO₂/largely crystalline HfO₂ with an oxide layer of 50% C and 50% Ca", "family": "dipole layers between amorphous silica and largely crystalline hafnia", "design": {"dopant": "C", "codopant": "Ca", "share": 50}, "added_cations_1e14_per_cm2": {"C": 3.63, "Ca": 3.63}, "method": "Learned potentials made this structure. NEP89 quenched the two films, and PET-MAD relaxed them, and then, with every mass set to 25 u, melted the middle of the stack at 5000 K, held it at 3200 K for 4.5 ps, cooled it to 1400 K in 9 ps and then to 100 K, and relaxed it. r²SCAN at 500 eV (PAW, Γ point, dipole correction) then relaxed it for up to 12 steps, towards 0.12 eV/Å. Atoms tagged 0 stayed where the potentials put them, and those tagged 2 moved as one body. The undoped stacks' and crystalline oxides' values were calculated beforehand in the DFT code, with the same PAW files. A threshold shift is the vacuum step of a blank, which is the same stack with a layer of HfO₂, less this stack's. In trials with C alone, no chain of bonds joined the silica to the hafnia in 12 of 16 cells. The shift of such a cell is that of two separate faces with the oxide between them, and not of a bonded gate stack. About half of the carbon was free CO₂.", "check_against_measurements": "This method missed its check: for six elements, differences between mean shifts were 0.32 V off, where 0.25 was allowed and predicting no change gives 0.44. That supports a large change's direction, and not its size. The other quantities are unchecked. No measured shift was compared for C. No measured shift was compared for Ca.", "limits": "There is no silicon channel, gate metal or fixed charge, and the layer was put at the interface by hand. The potentials have no explicit long-range electrostatics. PET-MAD's energies favour large dipoles more than r²SCAN's do, so it probably exaggerates differences between layers. The slab's free faces can set its gap. The melt's height is fixed by an assumed volume for each oxide, which the added thickness mostly repeats.", "note": "This is one small glass. Its step scatters from glass to glass by 0.6 to 1.2 V, depending on the layer, so only the mean of many is a prediction. A state's shares are as the DFT code divides it among the atoms, and another division would give other shares.", "zero_of_the_shifts": "The blank only adds HfO₂ to HfO₂, which should shift nothing, yet its vacuum step lies 0.26 ± 0.05 V from that of the stack with no layer, for an unknown cause. So the zero of these shifts is unsure by about that much, and those from the blank were mostly more negative than the measured ones.", "threshold_shift_of_all_cells_V": {"mean": -0.777, "standard_error": 0.092, "cells": 124, "mean_from_the_stack_with_no_layer": -0.517}, "r2SCAN": {"vacuum_step_hafnia_less_silica_eV": -2.185, "slab_gap_eV": 3.707, "highest_filled_state_shares": {"Si": 0.04, "O": 0.93, "Hf": 0.0, "Ca": 0.02, "C": 0.0}, "lowest_empty_state_shares": {"Si": 0.0, "O": 0.4, "Hf": 0.6, "Ca": 0.0, "C": 0.0}, "threshold_shift_V": 0.677, "largest_force_left_eV_per_angstrom": 0.3, "dopants": {"C": {"effective_coordination_number": 2.9, "oxygen_bond_angstrom": 1.278, "share_of_its_oxygens_on_Si": 0.08, "share_of_its_oxygens_on_Hf": 0.58}, "Ca": {"effective_coordination_number": 4.53, "oxygen_bond_angstrom": 2.329, "share_of_its_oxygens_on_Si": 0.33, "share_of_its_oxygens_on_Hf": 0.44}}, "Si_O_Si_bridges": 46, "oxygens_on_one_Si": 4, "O_O_bonds": 0}, "structure_from_the_learned_potentials": {"cell_angstrom": [10.5, 10.5, 30.0], "elements": "Si O O O O O O Si O Si O O Si O Si Si O O O O O O O Si O Si Si Si O Si O O Si O Si O O O Si Si O O O O O O Si Si O O O O O O Si Si O O O O O Si Si O O O O Si O Si O Si O Hf Hf O Hf Hf Hf O O Hf Hf O O Hf Hf O Hf O O O O O O O Hf O Hf Hf O O O Hf O O O O O O Hf O O Hf O O O Hf O O O Hf O O O Hf O Hf O O O O O O O Hf Hf O Hf Hf O O O O O O Ca O Ca O O O O Ca O O C O C C C O O Ca", "tags": "00010101010100010110011010101001110000010110100111100011001011001011111012222121222122121121212221111221221122111111122222211221112121211221211111111111111111111111", "positions_angstrom": [[4.192, 7.309, 6.512], [10.113, 2.678, 7.188], [5.676, 0.878, 5.39], [6.595, 3.586, 11.477], [7.445, 2.252, 6.896], [4.25, 7.15, 12.516], [2.158, 2.069, 6.667], [3.929, 8.574, 11.784], [2.629, 6.923, 6.285], [1.472, 2.456, 12.852], [1.363, 6.406, 8.613], [2.535, 6.012, 10.94], [7.486, 5.762, 8.847], [6.693, 7.176, 8.734], [5.198, 10.013, 6.21], [8.126, 0.341, 10.066], [8.448, 8.192, 6.646], [7.877, 5.375, 10.315], [2.721, 3.228, 16.97], [10.499, 6.681, 6.245], [5.989, 3.708, 5.523], [4.142, 3.034, 10.128], [0.498, 7.716, 10.601], [3.377, 1.341, 7.463], [0.011, 9.202, 12.845], [1.363, 6.176, 6.985], [9.821, 0.148, 12.813], [5.959, 2.256, 6.273], [4.628, 9.836, 12.482], [1.162, 3.162, 7.349], [6.44, 9.789, 7.231], [8.901, 4.798, 12.64], [1.135, 6.283, 10.157], [9.054, 0.226, 11.39], [8.837, 1.728, 7.493], [5.156, 6.067, 6.153], [8.263, 9.516, 9.049], [6.666, 4.734, 7.893], [5.213, 7.354, 9.35], [10.475, 5.117, 12.336], [4.788, 8.552, 5.606], [4.98, 1.853, 12.357], [4.97, 5.974, 10.201], [4.737, 2.256, 7.373], [6.618, 0.45, 10.757], [1.644, 3.34, 8.904], [6.424, 5.077, 6.299], [5.861, 0.463, 12.247], [6.674, 0.186, 13.551], [5.169, 0.753, 16.093], [0.883, 3.984, 13.004], [8.926, 6.031, 8.163], [8.643, 1.626, 9.101], [3.774, 10.405, 6.879], [5.015, 3.22, 11.502], [7.45, 4.96, 11.806], [4.245, 7.67, 8.11], [7.83, 5.786, 5.798], [4.699, 8.533, 10.349], [1.404, 4.589, 6.662], [0.448, 6.617, 12.914], [0.85, 8.048, 12.147], [8.938, 6.659, 6.653], [8.978, 0.225, 6.881], [0.211, 1.446, 12.965], [2.813, 1.052, 8.96], [0.157, 5.127, 10.718], [2.628, 2.428, 9.872], [1.954, 2.227, 11.295], [4.034, 5.864, 11.55], [6.666, 6.004, 12.666], [8.029, 9.513, 7.439], [0.511, 6.722, 19.807], [9.601, 1.559, 24.183], [4.353, 9.392, 23.082], [0.854, 7.953, 24.606], [6.102, 1.557, 24.183], [7.831, 3.05, 19.191], [9.601, 6.808, 24.182], [4.505, 9.602, 20.952], [2.603, 8.276, 22.789], [7.851, 9.395, 23.085], [2.602, 6.805, 24.179], [2.312, 4.515, 18.696], [0.848, 5.513, 24.548], [0.852, 4.142, 23.08], [9.616, 5.451, 20.457], [7.847, 5.515, 24.555], [5.806, 6.215, 17.114], [7.598, 2.732, 16.776], [7.853, 2.707, 24.609], [9.479, 4.244, 18.903], [6.102, 3.028, 22.794], [8.505, 4.499, 15.77], [7.853, 7.957, 24.61], [4.351, 7.954, 24.608], [7.85, 4.145, 23.083], [9.119, 1.487, 18.636], [7.774, 8.307, 19.079], [6.055, 0.668, 20.5], [8.044, 6.813, 20.371], [2.602, 3.025, 22.788], [4.35, 2.704, 24.608], [2.477, 5.582, 20.462], [7.847, 0.266, 24.558], [9.59, 0.306, 22.598], [7.81, 4.308, 20.958], [9.097, 0.194, 14.328], [0.854, 2.704, 24.607], [2.597, 0.301, 22.597], [2.567, 0.666, 20.571], [7.846, 1.701, 20.789], [6.529, 4.668, 18.724], [6.705, 0.839, 17.141], [2.676, 9.956, 18.935], [1.782, 8.06, 17.219], [4.261, 1.638, 20.596], [0.852, 9.392, 23.081], [9.6, 8.28, 22.794], [6.097, 0.305, 22.598], [0.848, 0.263, 24.55], [4.352, 4.143, 23.081], [2.598, 5.551, 22.596], [4.328, 4.852, 20.846], [0.86, 1.571, 20.139], [6.102, 6.806, 24.182], [6.096, 5.554, 22.596], [4.323, 8.697, 19.179], [0.872, 4.446, 21.011], [0.887, 9.588, 20.918], [4.352, 0.263, 24.553], [9.637, 9.214, 18.956], [6.103, 8.278, 22.794], [2.891, 7.465, 19.903], [9.589, 5.555, 22.597], [6.211, 5.59, 20.429], [9.513, 0.44, 20.336], [9.601, 3.03, 22.794], [2.602, 1.556, 24.18], [1.086, 8.505, 19.159], [4.351, 5.512, 24.552], [4.023, 7.915, 17.282], [6.203, 1.85, 18.814], [7.562, 7.158, 17.519], [7.788, 9.648, 20.845], [2.562, 2.202, 13.946], [4.208, 2.617, 15.141], [2.341, 8.705, 12.022], [5.317, 9.185, 14.73], [8.292, 8.603, 14.484], [5.838, 7.083, 15.444], [5.658, 7.18, 19.29], [6.29, 4.378, 15.976], [0.58, 2.83, 18.294], [3.016, 8.593, 15.416], [7.914, 10.088, 16.086], [7.495, 3.896, 16.141], [6.196, 9.788, 18.687], [2.901, 8.199, 16.564], [3.042, 4.266, 17.621], [8.412, 9.749, 14.922], [4.238, 4.439, 12.291], [3.963, 5.062, 17.293], [7.781, 6.401, 14.484]]}, "structure_after_r2SCAN": {"cell_angstrom": [10.5, 10.5, 30.0], "elements": "Si O O O O O O Si O Si O O Si O Si Si O O O O O O O Si O Si Si Si O Si O O Si O Si O O O Si Si O O O O O O Si Si O O O O O O Si Si O O O O O Si Si O O O O Si O Si O Si O Hf Hf O Hf Hf Hf O O Hf Hf O O Hf Hf O Hf O O O O O O O Hf O Hf Hf O O O Hf O O O O O O Hf O O Hf O O O Hf O O O Hf O O O Hf O Hf O O O O O O O Hf Hf O Hf Hf O O O O O O Ca O Ca O O O O Ca O O C O C C C O O Ca", "tags": "00010101010100010110011010101001110000010110100111100011001011001011111012222121222122121121212221111221221122111111122222211221112121211221211111111111111111111111", "positions_angstrom": [[4.192, 7.309, 6.512], [10.113, 2.678, 7.188], [5.676, 0.878, 5.39], [6.623, 3.524, 11.452], [7.445, 2.252, 6.896], [4.303, 7.082, 12.528], [2.158, 2.069, 6.667], [4.012, 8.533, 11.848], [2.629, 6.923, 6.285], [1.476, 2.499, 12.825], [1.363, 6.406, 8.613], [2.547, 5.981, 10.955], [7.486, 5.762, 8.847], [6.693, 7.176, 8.734], [5.198, 10.013, 6.21], [8.13, 0.339, 10.045], [8.448, 8.192, 6.646], [7.87, 5.363, 10.314], [3.249, 3.78, 16.616], [10.499, 6.681, 6.245], [5.989, 3.708, 5.523], [4.174, 3.052, 10.044], [0.582, 7.757, 10.616], [3.377, 1.341, 7.463], [0.118, 9.291, 12.836], [1.363, 6.176, 6.985], [9.861, 0.201, 12.753], [5.959, 2.256, 6.273], [4.776, 9.776, 12.524], [1.162, 3.162, 7.349], [6.44, 9.789, 7.231], [8.938, 4.746, 12.607], [1.164, 6.306, 10.159], [9.049, 0.17, 11.365], [8.837, 1.728, 7.493], [5.156, 6.067, 6.153], [8.263, 9.516, 9.049], [6.666, 4.734, 7.893], [5.213, 7.354, 9.35], [10.498, 5.137, 12.323], [4.788, 8.552, 5.606], [4.928, 1.831, 12.284], [4.973, 5.956, 10.182], [4.737, 2.256, 7.373], [6.625, 0.462, 10.733], [1.644, 3.34, 8.904], [6.424, 5.077, 6.299], [5.904, 0.487, 12.226], [6.741, 0.402, 13.542], [5.416, 1.196, 15.966], [0.967, 4.051, 12.984], [8.926, 6.031, 8.163], [8.643, 1.626, 9.101], [3.774, 10.405, 6.879], [5.037, 3.193, 11.413], [7.478, 4.898, 11.795], [4.245, 7.67, 8.11], [7.83, 5.786, 5.798], [4.724, 8.51, 10.382], [1.404, 4.589, 6.662], [0.404, 6.661, 12.914], [0.911, 8.084, 12.166], [8.938, 6.659, 6.653], [8.978, 0.225, 6.881], [0.161, 1.561, 12.798], [2.813, 1.052, 8.96], [0.159, 5.172, 10.71], [2.648, 2.438, 9.846], [2.059, 2.277, 11.309], [4.054, 5.832, 11.534], [6.698, 5.918, 12.685], [8.029, 9.513, 7.439], [0.899, 7.095, 19.599], [9.978, 1.968, 23.972], [4.73, 9.801, 22.871], [1.231, 8.362, 24.396], [6.479, 1.966, 23.973], [8.239, 3.385, 19.054], [9.978, 7.217, 23.971], [4.879, 9.96, 20.718], [2.98, 8.685, 22.579], [8.228, 9.804, 22.874], [2.979, 7.214, 23.968], [2.683, 4.809, 18.472], [1.226, 5.922, 24.338], [1.229, 4.551, 22.87], [9.998, 5.839, 20.238], [8.224, 5.924, 24.345], [6.345, 6.444, 17.012], [8.064, 3.004, 16.538], [8.23, 3.116, 24.398], [9.867, 4.593, 18.717], [6.479, 3.437, 22.583], [9.24, 4.655, 15.586], [8.23, 8.366, 24.399], [4.728, 8.363, 24.397], [8.227, 4.554, 22.872], [9.517, 1.843, 18.456], [8.155, 8.691, 18.812], [6.43, 1.01, 20.29], [8.398, 7.204, 20.143], [2.979, 3.434, 22.578], [4.727, 3.113, 24.397], [2.854, 5.947, 20.216], [8.224, 0.675, 24.347], [9.967, 0.715, 22.387], [8.196, 4.702, 20.77], [9.195, 0.319, 14.3], [1.231, 3.113, 24.396], [2.974, 0.71, 22.386], [2.936, 1.075, 20.36], [8.233, 2.07, 20.628], [6.921, 4.967, 18.585], [7.005, 1.23, 16.912], [3.007, 10.347, 18.774], [1.966, 8.577, 17.002], [4.653, 2.01, 20.384], [1.229, 9.801, 22.87], [9.978, 8.689, 22.583], [6.474, 0.714, 22.387], [1.226, 0.672, 24.34], [4.729, 4.552, 22.87], [2.975, 5.96, 22.385], [4.707, 5.253, 20.644], [1.242, 1.983, 19.905], [6.479, 7.214, 23.972], [6.473, 5.963, 22.385], [4.678, 9.095, 18.898], [1.247, 4.847, 20.808], [1.244, 10.001, 20.729], [4.729, 0.672, 24.342], [10.005, 9.595, 18.772], [6.48, 8.688, 22.583], [3.281, 7.814, 19.597], [9.966, 5.964, 22.386], [6.601, 5.988, 20.231], [9.905, 0.802, 20.144], [9.978, 3.439, 22.583], [2.979, 1.965, 23.97], [1.439, 8.896, 18.962], [4.728, 5.921, 24.341], [4.2, 8.816, 16.929], [6.616, 2.203, 18.617], [8.09, 7.414, 17.352], [8.156, 10.019, 20.64], [2.465, 2.155, 13.993], [4.33, 2.768, 14.686], [2.428, 8.677, 12.082], [5.424, 9.438, 14.826], [8.422, 8.734, 14.409], [6.096, 7.378, 15.406], [6.011, 7.521, 18.974], [7.044, 4.845, 15.782], [0.915, 3.175, 17.954], [3.026, 9.016, 15.07], [8.061, 10.165, 16.076], [8.168, 4.179, 15.947], [6.553, 10.151, 18.476], [3.027, 8.811, 16.281], [3.49, 4.714, 17.421], [8.548, 9.852, 14.898], [4.272, 4.388, 12.261], [4.411, 5.576, 17.302], [7.999, 6.54, 14.308]]}, "run_times": ["melt and quench of 2 cells with the learned potential PET-MAD, 64 runs (164 atoms): 2,156 to 4,932 s each on 4 vCPUs (AMD EPYC, Intel Xeon).", "r²SCAN relaxation, 125 runs (164 atoms): 141 to 1,114 s each on 16 vCPUs (AMD EPYC, Intel Xeon).", "HSE06 single point, 4 runs (164 atoms): 451 to 696 s each on 16 vCPUs (AMD EPYC)."]}